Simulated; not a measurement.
{"formula": "SrUP2S8", "space_group": "P4_2/mbc", "property": "magnetic ground state among collinear orders", "method": {"name": "r²SCAN+rVV10", "program": "dft", "known_error": "On compounds of Ce, Yb and the actinides in our tests, it told rightly whether a magnet has a net moment or is an antiferromagnet in 29 of 41, and gave moments to 30 of 43 that have no magnetic order. Its competing phases and elements may have used any of our builds. Put on one zero, their energies agreed within 0.13 meV per atom in nine of ten, but about one magnetic run in fifty ended in another state."}, "notes": ["The moments are spins alone, and a site's is that within a sphere whose radius is about 0.4 of its atom's shortest bond.", "The values with spin–orbit coupling rest on a further run, with no atom moved and the spins started along c. All the others leave it out. A small change in an actinide's spin doesn't show that the coupling matters little.", "A partly filled 5f shell has several states in r²SCAN, and a calculation can end in one that is up to 0.1 eV per atom above the lowest, with another gap and another ranking of the magnetic orders.", "The moments on uranium are the spins alone, without the orbital moment, which opposes the spin and is usually as large or larger. The real moments on uranium, and their order, may be quite different, or they may vanish.", "r²SCAN puts the filled 5f levels of uranium too high and the empty ones too low, so the real gap may be much wider than r²SCAN's.", "With spin–orbit coupling a gap in r²SCAN+rVV10 is usually too narrow, so it needn't be nearer the real one than the gap without."], "caution": "Some of these results are doubtful; see the notes after them.", "values": {"magnetic_order": "ferromagnetic", "kind_of_order_is_decided_in_this_method": false, "net_moment_μB_per_formula_unit": 2.0, "magnetisation_T": 0.08, "site_moments_μB": {"U": 1.93}, "with_spin_orbit": {"sizes_of_spin_moments_μB": {"U": 1.8}, "net_spin_moment_μB_per_formula_unit": 1.88}, "without_it_on_the_same_k_points": {"sizes_of_spin_moments_μB": {"U": 1.93}, "net_spin_moment_μB_per_formula_unit": 2.0}, "list_of_orders_from_another_structure_or_filling": [{"order": "spins opposed in half of the U–U pairs at 4.80 Å and half at 7.78 Å", "energy_meV_per_magnetic_atom": -203}, {"order": "spins opposed in none of the U–U pairs at 4.80 Å and half at 7.78 Å", "energy_meV_per_magnetic_atom": -162}, {"order": "spins opposed in half of the U–U pairs at 4.80 Å and none at 7.78 Å", "energy_meV_per_magnetic_atom": -162}, {"order": "spins opposed in half of the U–U pairs at 4.80 Å and all at 7.78 Å", "energy_meV_per_magnetic_atom": -161}, {"order": "spins opposed in all of the U–U pairs at 4.80 Å and half at 7.78 Å", "energy_meV_per_magnetic_atom": -160}, {"order": "parallel spins", "energy_meV_per_magnetic_atom": 0}]}, "structure": {"cell": {"a": 11.01, "c": 9.586}, "sites": [["Sr", "4d", 0, 0.5, 0.25], ["U", "4b", 0, 0, 0.25], ["P", "8h", 0.0359, 0.2376, 0], ["S", "8h", 0.136, 0.0793, 0], ["S", "8h", 0.1369, 0.389, 0], ["S", "16i", 0.0707, 0.7684, 0.1754]], "relaxed_in": "r²SCAN+rVV10", "starting_structure": "a calculated one from the Materials Project"}, "ground_state": {"method": "r²SCAN+rVV10", "program": "dft", "energy_above_hull_meV_per_atom": 0}, "notes_on_the_results": {"notes": ["By their coarse meshes of k-points, the list's energies can be several meV off.", "The magnetic order is undecided, since the lowest states are too close to rank with confidence. One of them has opposed spins and no net moment, and the values are for another.", "This is the lowest state found from 12 collinear starts. The list's distances and energies, per U, are from rougher runs with fewer k-points, on the structure to which parallel spins first relaxed. With the full k-points, the best other state (spins opposed in none of the pairs at 4.80 Å and all at 7.78 Å) lies 0.3 meV per U higher. Relaxing the crystal in its magnetic order failed or led to another order, so its structure is not its own minimum. The list leaves out further states, from −63 up. In the list, the state at 0 is a metal.", "Parallel spins gain 210 meV per U on leaving the crystal's symmetry, under which the electrons share a degenerate level's orbitals equally. That comes from filling some of those orbitals rather than others, together with the distortion, and mostly from the filling if the atoms hardly move.", "Spin–orbit coupling, which the search of orders leaves out, splits an f shell's levels by itself, so the real crystal may gain nothing by distorting.", "A distortion to a lower symmetry shifts atoms by up to 0.02 Å, which is averaged out in the structure that is given. Before that averaging, half of U has 8 S at 2.75 to 2.97 Å and half has 8 S at 2.76 to 2.98 Å.", "The list is from before parallel spins gained 210 meV per U, so its differences hold much of that gain, and aren't couplings of the spins.", "The ground state's band edges weren't searched for again with spin–orbit coupling, so its gap with that may be too wide."]}}